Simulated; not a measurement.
{"formula": "CsHg2UI6", "space_group": "R-3", "property": "magnetic ground state among collinear orders", "method": {"name": "r²SCAN+U (U = 1 eV on uranium)", "program": "dft", "known_error": "On oxides and halides of Ce and uranium we have tested it on only two measured magnets, which are too few to give its error."}, "notes": ["The moments are spins alone, and a site's is that within a sphere whose radius is about 0.4 of its atom's shortest bond.", "The values with spin–orbit coupling rest on a further run, with no atom moved and the spins started along c. All the others leave it out. A small change in an actinide's spin doesn't show that the coupling matters little.", "The moments on uranium are the spins alone, without the orbital moment, which opposes the spin and is usually as large or larger. The real moments on uranium, and their order, may be quite different, or they may vanish.", "In our tests on UO₂, CeO₂ and CeF₃, the gap in r²SCAN+U was about 1 to 3 eV too narrow (against the measured gaps in Chen and Kaltsoyannis, J. Phys. Chem. C 126, 11426, 2022; Lukens et al., Chemical Science, 2023; and Itoh et al., Journal of Luminescence, 2009)."], "caution": "Some of these results are doubtful; see the notes after them.", "values": {"magnetic_order": "antiferromagnetic", "kind_of_order_is_decided_in_this_method": true, "net_moment_μB_per_formula_unit": 0.0, "site_moments_μB": {"U": [1.57, -1.57], "I": [0.08, -0.08]}, "with_spin_orbit": {"sizes_of_spin_moments_μB": {"U": 1.42}}, "without_it_on_the_same_k_points": {"sizes_of_spin_moments_μB": {"U": 1.57}}, "list_of_orders": [{"order": "the ground state's order (spins opposed in all of the U–U pairs at 8.25 Å)", "energy_meV_per_magnetic_atom": -1.5}, {"order": "spins opposed in 2/3 of the U–U pairs at 8.25 Å", "energy_meV_per_magnetic_atom": -1.5}, {"order": "spins opposed in 1/3 of the U–U pairs at 8.25 Å", "energy_meV_per_magnetic_atom": -1.0}, {"order": "parallel spins", "energy_meV_per_magnetic_atom": 0}]}, "structure": {"cell": {"a": 9.85, "c": 17.939}, "sites": [["Cs", "3a", 0, 0, 0], ["Hg", "6c", 0, 0, 0.2203], ["U", "3b", 0, 0, 0.5], ["I", "18f", 0.0226, 0.2543, 0.594]], "relaxed_in": "r²SCAN+U (U = 1 eV on uranium)", "starting_structure": "a calculated one from the Alexandria database"}, "ground_state": {"method": "r²SCAN+U", "program": "dft", "energy_above_hull_meV_per_atom": 174}, "notes_on_the_results": {"notes": ["By their coarse meshes of k-points, the list's energies can be several meV off.", "Spins are opposed in all of the U–U pairs at 8.25 Å and in none at 9.85 Å. The spins form alternating (001) layers, 6.0 Å apart. With its spins parallel, the net moment is 1.00 μB per formula unit, which counts the spin outside the spheres too. The spins lie 8.3 Å or more apart and hardly couple, so they would be paramagnetic at all but the lowest temperatures.", "This is the lowest state found from eight collinear starts. The list's distances and energies, per U, are from rougher runs with fewer k-points, on the structure relaxed from parallel spins. With the full k-points, and relaxed only where that promised a gain, this state lies 1.5 meV per U below parallel spins. Relaxing this order promised next to no gain, so its structure is the one to which the parallel start relaxed. The list leaves out the state without moments, which lies at +999.", "The electrons with a U may settle in several states, and this is the lowest that a search found in this cell."]}}